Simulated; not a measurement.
{"material": "amorphous Si₈₈La₁₂ oxynitride with 63% N", "family": "silicate glasses and oxynitrides", "design": {"base": "Si", "second": "La", "second_percent": 12, "third": null, "third_percent": 0, "fourth": null, "fourth_percent": 0, "nitrogen": 63}, "nominal_atomic_percent": {"La": 4.85, "N": 37.55, "O": 22.05, "Si": 35.55}, "method": "One cell of this glass, which learned potentials quenched from the melt and DFT then relaxed. One cell's values scatter about the glass's. Springs kept the hot anions from pairing. So fast a quench leaves more disorder than a real glass has, and the composition may really crystallise or unmix. VASP then calculated the cells in r²SCAN+rVV10 at one k-point, without spin. A cell counts as relaxed if no force is over 0.15 eV/Å. A learned potential proposes how the ions follow a strain or a field, and directions in which it slides are pinned. That can leave one cell's modulus a fifth too high. The moduli are Voigt's averages, an upper bound. Neighbours are counted within 1.32 times the cation's usual distance to its three nearest anions, and their means are over the cations. The mean bond length averages each kind of bond's median. The formation energy is from the elements' crystals and molecules, whose runs had their own cutoff and k-meshes, with no correction. The electrons' responses are plain r²SCAN's. The spectrum is of independent electrons on a finer mesh, with the empty bands raised by HSE06's shift. Tauc's line is fitted where α is 30,000 to 200,000 per cm, and no gap is given where it ends well below the cells' lowest transitions. The index is at 633 nm, from ε∞ in a finite field, with that spectrum's dispersion.", "check_against_measurements": {"summary": "Against measurements on dense films and bulk glasses of oxides and oxynitrides, this method's mean error, and its root-mean-square error in a change, were: density 1% low and 5% (45 cases); Young's modulus 18% low and 21% (29 cases); index 1% high and 3% (34 cases); dielectric constant κ 3% low and 37% (76 cases); Tauc gap 13% low and 23% (31 cases, and 1 with no value). Over amorphous materials of all sorts, they were 1% high and 2% for 50 bond lengths, and 1% high and 13% for 53 coordination numbers. No formation energy or thermal conductivity was compared.", "properties": {"density": {"bar": "met", "least_change_taken_as_resolved": "12%"}, "Young's modulus": {"bar": "missed, with an error in a change of 21% (23% among films), against a bar of 11% and 64% for predicting no change", "least_change_taken_as_resolved": "26%"}, "refractive index": {"bar": "missed, with an error in a change of 4.1% among films, against a bar of 3.5% and 19% for predicting no change", "least_change_taken_as_resolved": "7%"}, "dielectric constant κ": {"bar": "missed, with an error in a change of 37% (45% among films), against a bar of 15% and 90% for predicting no change", "least_change_taken_as_resolved": "57%"}, "Tauc gap": {"bar": "missed, with an error in a change of 23%, against a bar of 9% and 39% for predicting no change", "least_change_taken_as_resolved": "26%"}, "mean bond length": {"bar": "missed, with an error in a change of 2.7% among films, against a bar of 2% and 22% for predicting no change", "least_change_taken_as_resolved": "4%"}, "mean coordination number": {"bar": "missed, with an error in a change of 13% (15% among films), against a bar of 10% and 69% for predicting no change", "least_change_taken_as_resolved": "17%"}}}, "atoms_in_the_cell": {"La": 5, "N": 37, "O": 22, "Si": 35}, "density_g_per_cm3": 3.474, "youngs_modulus_gpa": 156.633, "mean_coordination": 4.375, "mean_bond_length_angstrom": 1.892, "formation_energy_ev_per_atom": -1.829, "static_dielectric_constant": 10.195, "refractive_index": 1.923, "tauc_gap_ev": 4.678, "bulk_modulus_gpa": 116.324, "shear_modulus_gpa": 61.397, "electronic_dielectric_constant": 3.611, "hse06_gap_between_levels_at_gamma_ev": 4.3, "failures": [], "structure_from_the_learned_potential": {"cubic_cell_side_angstrom": 10.688, "positions_angstrom": {"La": [[4.252, 5.215, 1.982], [0.408, 3.408, 3.216], [7.572, 7.413, 8.027], [2.692, 6.953, 9.087], [8.924, 0.497, 5.577]], "N": [[0.664, 4.714, 7.323], [3.852, 7.102, 6.427], [0.834, 5.693, 10.045], [0.771, 8.271, 3.364], [8.724, 3.137, 9.924], [6.648, 6.965, 5.564], [4.582, 1.168, 8.836], [3.763, 2.698, 3.717], [7.533, 0.785, 0.622], [3.507, 9.441, 8.157], [8.076, 4.903, 3.627], [1.627, 1.721, 1.818], [7.588, 2.312, 4.671], [0.56, 7.111, 7.497], [4.242, 4.925, 5.296], [1.41, 5.873, 4.952], [0.526, 9.687, 8.584], [8.984, 5.525, 0.908], [3.119, 6.966, 3.563], [2.844, 2.887, 6.751], [9.372, 9.806, 2.173], [9.01, 5.692, 8.81], [4.67, 10.397, 0.181], [3.116, 9.395, 5.239], [6.329, 6.279, 2.006], [5.269, 8.429, 3.716], [6.842, 4.689, 6.153], [6.849, 9.139, 1.713], [3.195, 9.806, 2.503], [7.715, 9.464, 4.499], [9.996, 0.984, 0.198], [5.292, 2.479, 6.315], [9.037, 9.107, 7.397], [2.182, 0.834, 9.92], [9.334, 6.225, 5.787], [0.933, 5.581, 2.192], [8.872, 2.757, 2.169]], "O": [[6.101, 3.309, 2.478], [0.048, 2.329, 7.999], [8.835, 0.743, 8.467], [1.943, 0.432, 6.914], [6.742, 4.945, 10.043], [6.182, 9.214, 8.921], [8.537, 7.401, 2.898], [4.654, 3.639, 8.768], [4.227, 2.329, 0.916], [4.223, 5.584, 10.335], [2.52, 8.651, 10.584], [5.439, 5.974, 7.995], [0.386, 2.72, 5.434], [1.014, 10.106, 1.4], [4.486, 7.873, 1.232], [1.346, 0.429, 4.167], [8.89, 9.339, 10.119], [0.379, 9.427, 5.833], [8.097, 2.601, 7.204], [5.53, 0.741, 2.52], [5.568, 9.257, 6.299], [10.571, 7.732, 0.814]], "Si": [[6.364, 8.578, 5.013], [10.664, 8.66, 7.233], [4.918, 10.129, 9.013], [9.148, 2.348, 8.444], [8.715, 2.129, 0.641], [2.027, 10.482, 8.451], [0.214, 5.946, 6.174], [5.453, 5.812, 6.251], [6.197, 10.652, 1.261], [6.932, 3.021, 6.072], [5.82, 7.858, 2.176], [4.011, 8.795, 6.572], [3.587, 8.655, 3.745], [0.025, 6.088, 0.807], [0.077, 8.795, 2.001], [0.954, 0.904, 0.494], [9.506, 10.0, 8.767], [1.043, 3.114, 6.865], [7.656, 3.248, 3.258], [7.898, 5.691, 5.202], [10.674, 5.693, 8.597], [8.122, 8.977, 2.944], [7.99, 5.977, 2.275], [1.342, 6.727, 3.395], [3.84, 1.269, 10.409], [1.731, 10.285, 5.519], [4.85, 2.21, 2.551], [1.917, 0.267, 2.646], [3.1, 6.204, 5.166], [5.313, 4.989, 9.31], [8.885, 10.404, 0.658], [4.293, 2.466, 7.695], [3.978, 3.187, 5.338], [8.392, 4.845, 10.109], [3.57, 9.179, 0.935]]}}, "structure_relaxed_by_dft": {"cubic_cell_side_angstrom": 10.679, "positions_angstrom": {"La": [[4.222, 5.197, 2.008], [0.362, 3.424, 3.238], [7.56, 7.389, 8.064], [2.72, 6.94, 9.054], [8.917, 0.496, 5.593]], "N": [[0.692, 4.707, 7.325], [3.875, 7.118, 6.41], [0.864, 5.675, 10.041], [0.751, 8.266, 3.36], [8.714, 3.137, 9.919], [6.664, 6.981, 5.588], [4.591, 1.144, 8.833], [3.742, 2.715, 3.712], [7.505, 0.786, 0.605], [3.486, 9.449, 8.137], [8.067, 4.901, 3.622], [1.58, 1.727, 1.817], [7.62, 2.33, 4.686], [0.568, 7.098, 7.491], [4.242, 4.928, 5.299], [1.419, 5.86, 4.943], [0.508, 9.688, 8.564], [8.998, 5.513, 0.918], [3.116, 6.983, 3.567], [2.857, 2.877, 6.763], [9.366, 9.795, 2.152], [9.027, 5.685, 8.811], [4.654, 10.384, 0.19], [3.119, 9.414, 5.228], [6.325, 6.262, 1.978], [5.28, 8.422, 3.715], [6.833, 4.703, 6.153], [6.838, 9.135, 1.707], [3.177, 9.807, 2.498], [7.723, 9.472, 4.496], [9.967, 0.969, 0.177], [5.301, 2.471, 6.303], [9.021, 9.085, 7.381], [2.174, 0.855, 9.897], [9.353, 6.2, 5.763], [0.962, 5.577, 2.192], [8.86, 2.734, 2.171]], "O": [[6.098, 3.301, 2.491], [0.053, 2.322, 8.002], [8.815, 0.742, 8.422], [1.916, 0.447, 6.9], [6.753, 4.98, 10.027], [6.13, 9.139, 8.935], [8.509, 7.398, 2.907], [4.703, 3.597, 8.783], [4.217, 2.328, 0.923], [4.206, 5.545, 10.348], [2.537, 8.629, 10.542], [5.391, 5.969, 8.007], [0.397, 2.719, 5.438], [1.015, 10.091, 1.37], [4.465, 7.854, 1.25], [1.326, 0.435, 4.158], [8.845, 9.314, 10.086], [0.389, 9.405, 5.82], [8.094, 2.631, 7.211], [5.519, 0.738, 2.539], [5.57, 9.283, 6.288], [10.576, 7.719, 0.796]], "Si": [[6.372, 8.585, 5.013], [10.648, 8.642, 7.217], [4.896, 10.101, 9.017], [9.14, 2.351, 8.439], [8.694, 2.117, 0.635], [2.008, 10.483, 8.44], [0.233, 5.929, 6.171], [5.448, 5.828, 6.251], [6.18, 10.647, 1.266], [6.935, 3.033, 6.078], [5.822, 7.84, 2.169], [4.012, 8.818, 6.563], [3.599, 8.667, 3.738], [0.049, 6.073, 0.805], [0.077, 8.787, 1.984], [0.937, 0.911, 0.478], [9.486, 9.99, 8.748], [1.061, 3.103, 6.877], [7.653, 3.243, 3.259], [7.899, 5.698, 5.203], [0.01, 5.679, 8.596], [8.121, 8.984, 2.936], [7.983, 5.971, 2.271], [1.347, 6.733, 3.394], [3.828, 1.27, 10.398], [1.724, 10.287, 5.506], [4.837, 2.207, 2.558], [1.899, 0.278, 2.636], [3.107, 6.21, 5.164], [5.312, 4.971, 9.318], [8.847, 10.38, 0.64], [4.312, 2.442, 7.69], [3.981, 3.189, 5.337], [8.404, 4.841, 10.108], [3.554, 9.166, 0.939]]}}, "run_times": ["melt and quench on the learned potential PET-MAD-S 1.6 (with VASP's single points, to correct its pressure), 6 runs (99 to 104 atoms): 4,505 to 8,112 s each on 4 vCPUs (AMD EPYC, Intel Xeon).", "r²SCAN+rVV10 relaxation in VASP, 6 runs (99 to 104 atoms): 297 to 1,021 s each on 16 vCPUs (AMD EPYC, Intel Xeon).", "r²SCAN response to a field in VASP, 4 runs (99 to 104 atoms): 1,729 to 2,339 s each on 16 vCPUs (AMD EPYC).", "r²SCAN+rVV10 force constants in VASP, 4 runs (99 to 104 atoms): 442 to 887 s each on 16 vCPUs (AMD EPYC).", "r²SCAN+rVV10 elastic constants in VASP, 6 runs (99 to 104 atoms): 739 to 1,247 s each on 16 vCPUs (AMD EPYC, Intel Xeon).", "HSE06 levels in VASP, 4 runs (99 to 104 atoms): 164 to 393 s each on 16 vCPUs (AMD EPYC, Intel Xeon).", "r²SCAN optical spectrum in VASP, 4 runs (99 to 104 atoms): 797 to 1,156 s each on 16 vCPUs (AMD EPYC)."]}